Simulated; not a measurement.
{"formula": "P", "space_group": "P-3m1", "property": "one free layer's structure and bands, and the energy to peel it off the crystal", "method": {"name": "r²SCAN+rVV10, with HSE06 for the gap that is marked so", "program": "dft", "known_error": "In our tests its exfoliation energies lay within the wide scatter of measurements for three crystals and 35% under the one measurement for a fourth, the gaps of 11 monolayers were on average a fifth narrower than tunnelling spectra give on a substrate (which itself narrows them), and the ionisation energies of three dichalcogenides were within 0.15 eV of the usual values on a substrate, so that with the narrow gaps their affinities came out 0.4 to 0.6 eV too large, while wide-gap BN's ionisation energy was 1.5 eV too small. Those tests were all without HSE06."}, "notes": ["The layer's values leave out spin–orbit coupling.", "The layer was relaxed with about 14 Å of vacuum between its images, keeping its symmetry, and wasn't tested for distortions or unstable vibrations. Its cell is converged to about 0.3% by its stress, with any steps made between relaxations in fixed cells.", "The space group and the ground state are the bulk crystal's, as are the sizes of the errors in the later notes, though their warnings about the method hold for the layer too."], "caution": "Some of these results are doubtful; see the notes after them.", "structure": {"free_layer": {"layer_group_in_its_standard_setting": "p-3m1", "cell": {"a": 3.264, "b": 3.264, "gamma": 120.0}, "columns": ["element", "x", "y", "height_Å"], "atoms": [["P", 0.3333, 0.6667, -0.613], ["P", 0.6667, 0.3333, 0.613]], "relaxed_in": "r²SCAN+rVV10"}, "bulk_crystal": {"cell": {"a": 3.27, "c": 4.658}, "sites": [["P", "2d", "1/3", "2/3", 0.1317]], "relaxed_in": "r²SCAN+rVV10", "starting_structure": "a calculated one from the Alexandria database"}}, "values": {"exfoliation_energy_meV_per_Å2": 15.4, "exfoliation_energy_meV_per_atom": 71, "layer_band_gap_eV": 2.15, "layer_gap_is_direct": false, "layer_least_direct_gap_eV": 2.36, "layer_valence_top_at": "a point 0.5 of the way from Γ to K", "layer_conduction_bottom_at": "a point 0.7 of the way from Γ to M", "layer_band_gap_hse06_eV": 2.69, "layer_ionisation_energy_eV": 6.42, "layer_electron_affinity_eV": 4.26, "layer_magnetic_order": "none", "layer_thickness_between_outermost_nuclei_Å": 1.23, "layer_strain_when_freed_percent": -0.2, "layer_spacing_in_the_crystal_Å": 4.66, "shortest_contact_between_layers_Å": 3.92}, "ground_state": {"method": "r²SCAN+rVV10", "program": "dft", "energy_above_hull_meV_per_atom": 53, "magnetic_order": "none"}, "notes_on_the_results": {"notes": ["Where the edges lie is less sure than the gap, since other valleys may come close.", "In HSE06, by the DFT code, at the same positions and without spin–orbit coupling, the layer's gap is 2.69 eV, indirect by 0.23 eV. The crystal's gap in HSE06 is 0.81 eV.", "The shortest contact between the crystal's layers is P–P, which may be partly a chemical bond, unlike those in the van der Waals crystals of our tests.", "The remaining notes are on the crystal's structure and ground state.", "The crystal lies 53 meV per atom above another structure of this formula, in space group P2/c.", "In r²SCAN+rVV10, a gap as narrow as this crystal's is often half the real one, or less."]}, "run_times": {"this_property": ["r²SCAN+rVV10 single point, 7 runs (2 atoms): from 5 s to 11 s (both of those: 800 k-points) on 4 vCPUs (AMD EPYC), summing to 49 s.", "r²SCAN+rVV10 relaxation in a fixed cell, 3 runs (2 atoms, 100 k-points, cell with vacuum, 4 steps): 5 to 6 s each on 4 vCPUs (AMD EPYC), summing to 17 s.", "r²SCAN+rVV10 single point with band energies, 3 runs (2 atoms, 49 k-points, cell with vacuum): from 7 s (bands at 43 k-points) to 10 s (bands at 73 k-points) on 4 vCPUs (AMD EPYC), summing to 24 s.", "HSE06 single point with band energies, 2 runs (2 atoms): 7 s (384 k-points, bands at 3 k-points) and 8 s (98 k-points, bands at 5 k-points, cell with vacuum) on 16 vCPUs (AMD EPYC).", "Together these used 10 vCPU-minutes."]}}